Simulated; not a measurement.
{"formula": "LaIr2Si", "space_group": "Cmcm", "property": "optical response and colour of a metal", "method": {"name": "r²SCAN", "program": "dft", "known_error": "In our tests on 21 metals, its reflectance near 633 nm missed the measured one by 4 percentage points in the median, but by 19 to 28 in copper, TiN and AuAl₂, and in an earlier test by 38 in VN."}, "notes": ["The spectrum is that of independent particles, without local fields or spin–orbit coupling. The free electrons' damping isn't calculated, but taken as 0.1 eV. The transitions between bands are smeared by 0.1 eV, and their lifetimes, which would smooth peaks and dips, are left out.", "A reflectance is a flat surface's at normal incidence, and the colour is that of its mirror reflection in daylight. They and ε are means over polarisations. The film is free-standing and has that mean ε, and the sunlight is AM1.5G. The sphere is far smaller than the wavelength, and a value for a range is a mean over photon energy.", "r²SCAN misplaces the f levels of La, so the transitions from or to them are unreliable.", "The lowest plasmon is taken as the first energy at which ε₁ rises through zero with an ε₂ under 2, or under 5 if that zero is sharp. The strongest peak of energy loss can lie far higher. Over 8 eV ε₁ often grazes zero, so the plasmon can be many eV wide, and another zero could have counted. Its energy hasn't been tested against measurement."], "structure": {"cell": {"a": 4.16, "b": 17.747, "c": 4.115}, "sites": [["La", "4c", 0, 0.0991, 0.25], ["Ir", "4c", 0, 0.4553, 0.25], ["Ir", "4c", 0, 0.7508, 0.25], ["Si", "4c", 0, 0.3207, 0.25]], "relaxed_in": "r²SCAN", "starting_structure": "a calculated one from the Open Quantum Materials Database"}, "values": {"unscreened_plasma_energy_of_free_electrons_eV": 2.87, "least_unscreened_plasma_energy_over_polarisations_eV": 2.25, "polarisation_of_plasmon_and_onset": "along c", "lowest_plasmon_eV": 15.52, "interband_onset_eV": null, "reflectance_percent": {"450 nm": 50, "550 nm": 52, "633 nm": 50, "650 nm": 51}, "permittivity_at_633_nm": {"ε1": 6.2, "ε2": 20}, "interband_ε2": {"0.5 eV": 24, "0.75 eV": 23, "1 eV": 24, "1.25 eV": 29, "1.5 eV": 31, "2 eV": 20, "3 eV": 17, "5 eV": 7.9}, "colour_CIELAB": {"L*": 77, "a*": -2, "b*": 2, "C*": 2}, "sunlight_absorbed_by_an_opaque_piece_percent": 47, "daylight_through_a_10_nm_film_percent": 21, "width_of_hyperbolic_range_eV": 0.0, "absorption_of_a_small_sphere_in_water_um2_per_um3": {"400 to 700 nm": 12, "700 to 1350 nm": 3.7}, "mean_interband_ε2_from_800_to_2500_nm": 26}, "ground_state": {"method": "r²SCAN", "program": "dft", "energy_above_hull_meV_per_atom": 0, "magnetic_order": "none"}, "notes_on_the_results": {"notes": ["The free electrons' plasma energy is 2.87 eV (2.2 along a, 2.5 along b and 3.7 along c). The plasmon is given for light polarised along c, where the crystal conducts best. That polarisation's ε₁ first rises through zero at 0.66 eV, but with an ε₂ of 23 that is too damped to count as a plasmon. The lowest zero that is sharp, or has little loss, is the plasmon at 15.52 eV.", "Up to 8 eV, the mean ε₂ of the transitions between bands has a local peak of 32 at 1.4 eV. For light polarised along c, the ε₂ of the transitions between bands is already over 1 at 0.3 eV, the lowest energy that is looked at, so no onset is given. A clear window, in which it stays under 1 just above the plasmon, is looked for only where the plasmon lies under 5 eV.", "At 633 nm, depending on the polarisation, it reflects 44% along a, 53% along b and 54% along c, a contrast of 10 points.", "The absorption of a small sphere of it in water has no strong, clear peak between 0.5 and 5 eV, but rises to 53 μm² per μm³ by 5 eV. The sphere's plasmon needs ε₁ near −3.5 and a small ε₂.", "From 3.61 eV to 5.00 eV, ε₁ is negative for one polarisation and positive for another, and that is the widest of several such stretches. But to count as hyperbolic it has to be larger in size than ε₂ in both, and no such range is 0.05 eV wide. Within that stretch it comes nearest at 3.81 eV, where ε is 2.7 + 10i along a, −2.8 + 11i along b and −0.48 + 10i along c."]}, "run_times": {"this_property": ["r²SCAN single point with independent-particle optics (8 atoms, 432 k-points, 89 empty bands): 53 min on 4 vCPUs (AMD EPYC)."]}}